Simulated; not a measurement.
{"formula": "ZrFe", "space_group": "Pm-3m", "property": "magnetocrystalline anisotropy and orbital moments", "method": {"name": "r²SCAN with spin–orbit coupling, in the projected form, by second variation, summed by tetrahedra", "program": "dft", "known_error": "On 20 ferromagnetic metals in our tests, given their measured structures and orders, it had the measured easy direction for 16 and the anisotropy constant within a factor of two for 10, but another order can reverse its sign. r²SCAN has no unique form for spins that can tilt. On 60 random magnets with small cells, in the DFT code but with smearing, older PAW data and coarser k-meshes, the spin–orbit part in its multicollinear form, which we trust less, differed from the projected form's by a median of 21%, and had the other sign for 6. In the projected form, second variation came within 10% of self-consistent runs for 56 of the 58 of those that had both."}, "notes": ["The anisotropy is for 0 K, and includes the dipolar energy. We haven't tested the orbital moments against measurements.", "The remaining notes are on the crystal's structure and ground state.", "r²SCAN puts the magnetic metals Cr, Fe and Co too low in energy beside many of their compounds, so one that has been made can seem unstable, most of all where that element is among its competing phases.", "r²SCAN can give a metal moments that are too large, or that the real one lacks, and can choose the wrong order."], "caution": "The crystal's structure or ground state is in some doubt; see the notes after the results.", "structure": {"cell": {"a": 3.185}, "sites": [["Zr", "1a", 0, 0, 0], ["Fe", "1b", 0.5, 0.5, 0.5]], "relaxed_in": "r²SCAN", "starting_structure": "a calculated one from the Open Quantum Materials Database"}, "values": {"anisotropy_constant_MJ_per_m3": 0.26, "anisotropy_energy_meV_per_magnetic_atom": 0.053, "easy_axis": "c", "direction_is_clear_of_the_k_point_error": true, "orbital_moments_μB": {"spins along c": {"Fe": 0.024}, "spins along a": {"Fe": 0.025}}}, "ground_state": {"method": "r²SCAN", "program": "dft", "energy_above_hull_meV_per_atom": 119, "magnetic_order": "antiferromagnetic"}, "notes_on_the_results": {"notes": ["In the calculated order, spins are opposed in 1/3 of the Fe–Fe pairs at 3.19 Å and in 2/3 at 4.50 Å. The real crystal's pattern can be another.", "Spin–orbit coupling is added to the collinear state by second variation. In r²SCAN the spin moments within atomic spheres are Fe ±1.50 μB.", "The easy axis is c. Spins at right angles to it, along a, cost 0.053 meV per magnetic atom more, so K = 0.262 MJ/m³, to within about 0.027 from the k-points and how they are summed. The order has less symmetry than the crystal, and this is for the domain whose spins are reversed by the shortest step along c and kept by that along a.", "In meV per magnetic atom, the energy along a less that along c is made of +0.058 from spin–orbit coupling in second variation with smearing, +0.010 from removing the smearing and −0.015 from the dipolar fields between the atoms (without a sample's shape). Half the change in each element's spin–orbit energy is Zr +0.083, Fe −0.023. That splits what two elements cause together equally between them, and would add up to the first part if second order were exact.", "Orbital moments are means over a site's atoms, projected on orthogonalised (Löwdin) atomic orbitals, in second variation, and positive where parallel to the atom's spin.", "The dipolar part is summed over the spin density of the run without spin–orbit coupling. It leaves out each atom's field on itself, taking an atom to be all the points that lie nearest to it. With touching spheres as the atoms, it would be −0.013 meV per magnetic atom, in place of −0.015.", "In its projected form, r²SCAN sees the spin density only along the direction that is being tested, so a tilt of the spins away from that direction has no exchange field.", "The finest k-mesh has 4,608 points. The directions' energies are summed on it by tetrahedra, which have no smearing but converge more slowly with the k-mesh. The density, the spin and orbital moments and the elements' shares have a Gaussian smearing of 0.1 eV. The PAW data and the cutoff, of 561 eV, are the defaults of the DFT code.", "The remaining notes are on the crystal's structure and ground state.", "In its magnetic order, a distortion strains the crystal by up to 1.0%, which is averaged out in the structure that is given."]}, "run_times": {"this_property": ["r²SCAN single point (4 atoms, 576 k-points, spin-polarised): 23 s on 4 vCPUs (Intel Xeon).", "NumPy and SciPy, dipolar sum over the spin density: 3 s on 4 vCPUs (Intel Xeon).", "r²SCAN single point with force-theorem magnetic anisotropy, continued from the converged state (4 atoms, 576 k-points, 4,608-point k-mesh for the non-self-consistent bands, spin-polarised): 2.7 min on 4 vCPUs (Intel Xeon).", "Together these used 12 vCPU-minutes."]}}